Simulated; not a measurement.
{"formula": "Hf3TaC4", "space_group": "Cmmm", "property": "relaxed structure and formation energy", "method": {"name": "r²SCAN", "program": "dft", "known_error": "On alloys and other crystals with few anions or none in our tests, it missed measured formation enthalpies by 0.05 eV per atom and volumes by 1.5% on average. Its competing phases and elements may have used one too. Put on one zero, their energies agreed within 0.13 meV per atom in nine of ten, but about one magnetic run in fifty ended in another state."}, "notes": ["A learned potential took the relaxation's first steps, and DFT finished it. No distortion of lower symmetry was looked for, except any that an order of spins or orbitals brings, so the crystal may be unstable against one.", "The values with spin–orbit coupling rest on a further run, with no atom moved. All the others leave it out.", "The hull is built from a list of measured and predicted phases of these elements, in the same method. Most of those were relaxed by a learned potential and then loosely by DFT, which in a few left the potential's cell as it was.", "In our tests the cohesive energies of 22 transition metals missed by 0.4 eV per atom on average, and a compound carries its elements' errors in proportion.", "The states at the Fermi level are averaged over about 0.1 eV.", "A label such as Hf1 counts that element's sites, in the structure's order.", "The formation energy is relative to hcp Hf, bcc Ta and graphite.", "Our list of phases has no other structure of this formula, so none was compared."], "values": {"formation_energy_eV_per_atom": -1.021, "energy_above_hull_meV_per_atom": 0, "cohesive_energy_eV_per_atom": 8.21, "band_gap_eV": 0.0, "states_at_fermi_level_per_eV_per_atom": 0.17, "unenhanced_sommerfeld_coefficient_mJ_per_K2_per_mol_of_atoms": 0.41, "density_g_per_cm3": 13.13, "volume_Å3_per_atom": 12.08, "magnetic_order": "none", "formation_energy_with_spin_orbit_eV_per_atom": -1.019, "band_gap_with_spin_orbit_eV": 0.0, "states_at_fermi_level_with_spin_orbit_per_eV_per_atom": 0.18, "dimensions_of_bonding": 3, "is_polar": false, "nearest_neighbours_Å": {"Ta–C": 2.26, "Hf–C": 2.29}, "neighbours": {"Hf1": "6 C at 2.33 Å, 10 Hf (8 at 3.24 and 2 at 3.25 Å) and 2 Ta at 3.25 Å [HfC₆ octahedron]", "Hf2": "6 C (2 at 2.29 and 4 at 2.30 Å), 8 Hf (4 at 3.24 and 4 at 3.25 Å) and 4 Ta at 3.24 Å [HfC₆ octahedron]", "Ta": "6 C at 2.26 Å, 10 Hf (8 at 3.24 and 2 at 3.25 Å) and 2 Ta at 3.25 Å [TaC₆ octahedron]", "C1": "2 Ta at 2.26 Å and 4 Hf (2 at 2.29 and 2 at 2.33 Å)", "C2": "1 Ta at 2.26 Å and 5 Hf (4 at 2.30 and 1 at 2.33 Å)"}, "lowest_mixture_of_other_formulas": [{"formula": "Hf5TaC6", "space_group": "C2/m", "share_of_atoms": 0.75, "formation_energy_eV_per_atom": -1.049, "structure_is_from": "Alexandria"}, {"formula": "HfTaC2", "space_group": "R-3m", "share_of_atoms": 0.25, "formation_energy_eV_per_atom": -0.931, "structure_is_from": "the Materials Project"}], "energy_above_that_mixture_meV_per_atom": -1}, "structure": {"cell": {"a": 6.501, "b": 9.166, "c": 3.245}, "sites": [["Hf", "2a", 0, 0, 0], ["Hf", "4f", 0.25, 0.25, 0.5], ["Ta", "2b", 0.5, 0, 0], ["C", "4h", 0.2569, 0, 0.5], ["C", "4i", 0, 0.2539, 0]], "relaxed_in": "r²SCAN", "before_relaxation": {"source": "a calculated one from the Alexandria database", "space_group": "Cmmm", "cell": {"a": 6.508, "b": 9.191, "c": 3.258}, "sites": [["Hf", "2a", 0, 0, 0], ["Hf", "4f", 0.25, 0.25, 0.5], ["Ta", "2b", 0.5, 0, 0], ["C", "4h", 0.2565, 0, 0.5], ["C", "4i", 0, 0.2537, 0]]}}, "notes_on_the_results": {"notes": ["The relaxed crystal is itself among the listed phases, one from Alexandria.", "No lower state came from starting with parallel spins."]}, "run_times": {"relaxation_and_ground_state": ["The learned potential PET-MAD, first guess at the structure, which DFT may not use (8 atoms): 13 s on 4 vCPUs (AMD EPYC).", "r²SCAN single point, 5 runs (8 atoms): from 8 s (96 k-points, spin-polarised) to 15 s (960 k-points) on 4 vCPUs (AMD EPYC), summing to 59 s.", "r²SCAN relaxation, 2 runs (8 atoms, 4 steps): 4 s (384 k-points) and 10 s (960 k-points) on 16 vCPUs (AMD EPYC).", "r²SCAN single point with band energies (8 atoms, 432 k-points, bands at 336 k-points): 11 s on 16 vCPUs (AMD EPYC).", "r²SCAN single point with density of states (8 atoms, 225 k-points, 1,800-point k-mesh for the density of states): 13 s on 4 vCPUs (AMD EPYC).", "r²SCAN+SOC single point with density of states (8 atoms, 225 k-points, 1,800-point k-mesh for the density of states): 17 s on 16 vCPUs (AMD EPYC).", "Together these used 17 vCPU-minutes."]}}